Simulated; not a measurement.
{"formula": "FrF3", "space_group": "P2_12_12_1", "property": "band gap", "method": {"name": "HSE06, without phonons or spin–orbit coupling, but for the values that name the coupling", "program": "dft"}, "notes": ["HSE06's band edges were sought on its k-mesh, at points where the ground state's bands lie at or near their edges, and where its own levels pointed to a narrower gap. So a place that symmetry doesn't fix is usually taken from those bands, and is only rough.", "The change that spin–orbit coupling makes to the gap is from HSE06 made self-consistent with it.", "Coordinates of k are in the reciprocal axes of the conventional cell.", "The remaining notes are on the crystal's structure and ground state.", "Nearly all the compounds of Fr from which the hull is built are copies of like elements' compounds, so a missing competing phase is likelier than usual.", "DFT overbinds the F₃⁻ ion. In our test of the free ion, F⁻ and F₂ bind by 1.03 eV in CCSD(T), but by 1.76 in r²SCAN and 1.24 in HSE06. So a crystal that holds it can seem more stable than it is, by about that difference for each ion. In our tests on three salts of Br₃⁻ and I₃⁻, which are measured from the solid halogens, r²SCAN and HSE06 differed by under 0.1 eV, against 0.6 to 0.7 for those of F₃⁻."], "values": {"band_gap_eV": 4.19, "gap_type": "indirect, but nearly direct", "valence_top_at": "near k = (0.4, 0, 0.1)", "conduction_bottom_at": "zone-boundary point k = (0, 0.5, 0.5)", "least_direct_gap_eV": 4.21, "least_direct_gap_at": "near k = (0.34, 0, 0)", "band_gap_with_spin_orbit_eV": 3.97, "least_direct_gap_with_spin_orbit_eV": 3.99}, "structure": {"cell": {"a": 4.7, "b": 7.401, "c": 10.452}, "sites": [["Fr", "4a", 0.0911, 0.0015, 0.3752], ["F", "4a", 0.0721, 0.7664, 0.6795], ["F", "4a", 0.074, 0.4223, 0.417], ["F", "4a", 0.1792, 0.4214, 0.8652]], "relaxed_in": "r²SCAN", "starting_structure": "a guess, made by putting other elements into another crystal's structure, with its cell estimated from like compounds, by learned potentials and a fit to DFT's volumes"}, "ground_state": {"method": "r²SCAN", "program": "dft", "energy_above_hull_meV_per_atom": 0, "band_gap_eV": 2.8, "band_gap_with_spin_orbit_eV": 2.65, "magnetic_order": "none"}, "notes_on_the_results": {"notes": ["The remaining notes are on the crystal's structure and ground state.", "The crystal's relaxation began in space group P2_1 with 16 atoms in the primitive cell, and ended within 0.03 Å of the higher symmetry of space group P2_12_12_1.", "Rough estimates put some other structures of this formula higher. They rest partly on a stored DFT result in the DFT code's r²SCAN, and partly on a structure that a learned potential relaxed, and DFT didn't."], "on_the_method": {"known_error": "In our tests on ten ionic halides to which it gave 4 to 6 eV, HSE06 was 1.1 to 2.6 eV narrower than the measured band gap."}}, "run_times": {"this_property": ["HSE06 single point with band energies, 2 runs (16 atoms): 31 s (18 k-points, bands at 4 k-points) and 41 s (30 k-points, bands at 9 k-points) on 32 vCPUs (Intel Xeon).", "HSE06+SOC single point with band energies (16 atoms, 18 k-points, bands at 4 k-points): 42 min on 32 vCPUs (Intel Xeon).", "Together these used 23 vCPU-hours."]}}